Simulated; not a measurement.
{"material": "monolayer GeSe on HfTe₂", "family": "contacts to monolayer semiconductors", "design": {"channel": "GeSe", "contact": "HfTe2", "face": null}, "system": "monolayer GeSe on HfTe₂", "channel": "GeSe", "contact": "HfTe₂", "contact_structure": "1T", "contact_face": "(0001)", "method": "One unstrained sheet on a slab of the contact, relaxed in r²SCAN+rVV10 by our DFT code, with 0.1 eV of Gaussian smearing, from a structure that the learned potential PET-MAD had chosen and relaxed. The free sheet's HSE06 band edges, with spin–orbit shifts from r²SCAN in VASP, are placed by the electrostatic potential at the sheet's innermost atoms. The values are the cells' weighted mean.", "check_against_measurements": {"summary": "Against published spectra of 18 monolayers on clean conductors (such as those of Bruix et al.), hole barriers were 0.20 eV off (root mean square, and 0.64 at worst), and the change from one channel to another 0.13 eV off, while three monolayer transistors' electron barriers (Xing et al. and Liu et al.) were 0.16 to 0.63 eV under the calculated ones. The change from one contact to another is much less sure: in those spectra it was 0.23 eV off, no better than predicting no change (0.20), and in devices, mostly of thicker flakes that were calculated as one sheet, it was 0.34 eV off against 0.42, a gain that rests on one laboratory's series, with only 5 of 14 large calculated changes measured at half their size or more. One more measured contact gave no result, as its relaxation didn't settle. A later comparison, with one spectrum each of MoSSe, WSSe, PtTe₂, phosphorene, arsenene and PbI₂ (such as that of Sakano et al.), was worse: their hole barriers were 0.38 eV off (0.73 for phosphorene), and a change of channel 0.41 eV, against 0.73 for predicting none. Beyond those, only the dichalcogenides of Mo and W, PtSe₂, InSe and GaSe were compared. The other properties, the metallic compounds and most of the other contacts weren't.", "properties": {"electron barrier": {"bar": "missed, with an error of 0.23 eV in a change of contact in spectra, against 0.20 for predicting no change, though it met the bar in devices and, over all the spectra, for a change of channel", "least_change_taken_as_resolved": "0.45 eV"}, "hole barrier": {"bar": "missed, with an error of 0.23 eV in a change of contact in spectra, against 0.20 for predicting no change, though it met the bar in devices and, over all the spectra, for a change of channel", "least_change_taken_as_resolved": "0.45 eV"}}, "failed": {"a barrier's change between two contacts, against spectra": "an error in a change of 0.23 eV, against a bar of 0.40 and 0.20 for predicting no change, though it beat that against devices"}}, "limits": "This is an ideal, clean and static contact to an undoped sheet, unlike a metal that is evaporated straight onto one. The free sheet's edges are moved rigidly, which leaves out the contact's screening of the gap and the mixing of their states. Barriers read from transistors can be far lower. Only pure Fe, Co and Ni have spin, and no charge density wave is looked for, though a contact's free top layer can relax into one. The sheet can shift one thin slab's work function by up to about 0.3 eV.", "definitions": "The electron barrier is the sheet's conduction edge less the Fermi level, and the hole barrier the Fermi level less its valence edge. The spacing is between the two facing planes of atoms. The work of separation parts the two without letting either relax.", "free_sheet": {"structure": "puckered", "lattice_A": [3.768, 4.628], "ionisation_energy_eV": 5.114, "electron_affinity_eV": 3.244}, "values": {"electron_barrier_eV": 1.576, "hole_barrier_eV": 0.294, "work_function_of_slab_underside_eV": 4.866, "vacuum_level_change_on_adding_sheet_eV": 0.008, "rigid_work_of_separation_J_per_m2": 0.305, "spacing_between_outer_planes_A": 3.436}, "cells": [{"contact_thickness": "2 layers", "contact_strains": [0.0232, -0.0038], "area_A2": 209.27, "weight": 0.698, "values": {"electron_barrier_eV": 1.601, "hole_barrier_eV": 0.27, "work_function_of_slab_underside_eV": 4.892, "vacuum_level_change_on_adding_sheet_eV": 0.007, "rigid_work_of_separation_J_per_m2": 0.303, "spacing_between_outer_planes_A": 3.432}, "largest_force_eV_per_A": 0.004, "structure_from_learned_potential": {"cell_A": [[7.537, 9.256, 0.0], [-15.073, 9.256, 0.0], [0.0, 0.0, 30.452]], "symbols": ["Ge", "Ge", "Se", "Se", "Ge", "Ge", "Se", "Se", "Ge", "Ge", "Se", "Se", "Ge", "Ge", "Se", "Se", "Ge", "Ge", "Se", "Se", "Ge", "Ge", "Se", "Se", "Ge", "Ge", "Se", "Se", "Ge", "Ge", "Se", "Se", "Ge", "Ge", "Se", "Se", "Ge", "Ge", "Se", "Se", "Ge", "Ge", "Se", "Se", "Ge", "Ge", "Se", "Se", "Te", "Te", "Te", "Te", "Te", "Te", "Te", "Te", "Te", "Te", "Te", "Te", "Te", "Te", "Te", "Hf", "Hf", "Hf", "Hf", "Hf", "Hf", "Hf", "Hf", "Hf", "Hf", "Hf", "Hf", "Hf", "Hf", "Hf", "Te", "Te", "Te", "Te", "Te", "Te", "Te", "Te", "Te", "Te", "Te", "Te", "Te", "Te", "Te", "Te", "Te", "Te", "Te", "Te", "Te", "Te", "Te", "Te", "Te", "Te", "Te", "Te", "Te", "Te", "Hf", "Hf", "Hf", "Hf", "Hf", "Hf", "Hf", "Hf", "Hf", "Hf", "Hf", "Hf", "Hf", "Hf", "Hf", "Te", "Te", "Te", "Te", "Te", "Te", "Te", "Te", "Te", "Te", "Te", "Te", "Te", "Te", "Te"], "positions_A": [[-5.35, 17.447, 20.618], [-3.45, 19.764, 23.265], [-5.344, 18.053, 23.078], [-3.451, 20.355, 20.809], [-1.565, 12.847, 20.774], [0.291, 15.173, 23.372], [-1.595, 13.438, 23.228], [0.32, 15.649, 20.879], [-1.556, 17.404, 20.637], [0.317, 19.741, 23.294], [-1.573, 18.022, 23.093], [0.336, 20.309, 20.836], [-1.542, 22.061, 20.652], [0.3, 24.403, 23.274], [-1.557, 22.655, 23.128], [0.28, 24.98, 20.805], [2.192, 12.921, 20.845], [4.091, 15.144, 23.45], [2.186, 13.43, 23.329], [4.092, 15.624, 20.96], [2.217, 17.369, 20.686], [4.087, 19.74, 23.346], [2.202, 18.01, 23.134], [4.12, 20.325, 20.894], [2.225, 22.036, 20.658], [4.045, 24.426, 23.284], [2.185, 22.677, 23.107], [4.068, 24.955, 20.803], [5.92, 8.18, 20.647], [7.851, 10.532, 23.272], [5.963, 8.81, 23.098], [7.84, 11.156, 20.825], [5.968, 12.92, 20.815], [7.871, 15.111, 23.452], [5.973, 13.394, 23.323], [7.842, 15.63, 20.975], [5.968, 17.362, 20.723], [7.86, 19.765, 23.356], [5.98, 18.028, 23.164], [7.874, 20.399, 20.914], [9.75, 12.868, 20.745], [11.632, 15.119, 23.367], [9.757, 13.38, 23.246], [11.588, 15.678, 20.898], [9.697, 17.386, 20.697], [11.622, 19.791, 23.308], [9.744, 18.052, 23.139], [11.613, 20.441, 20.866], [0.017, -0.067, 17.345], [2.526, 3.041, 17.337], [-1.499, 3.649, 17.347], [-5.524, 4.257, 17.345], [5.06, 6.115, 17.321], [1.03, 6.745, 17.329], [-3.004, 7.368, 17.336], [-7.029, 7.982, 17.339], [-11.042, 8.588, 17.342], [3.526, 9.798, 17.333], [-0.503, 10.426, 17.316], [-4.52, 11.057, 17.312], [-8.532, 11.681, 17.317], [-2.0, 14.133, 17.329], [-6.003, 14.75, 17.322], [0.344, 2.213, 15.621], [2.875, 5.319, 15.602], [-1.156, 5.933, 15.615], [-5.184, 6.542, 15.617], [5.38, 8.393, 15.599], [1.356, 9.016, 15.59], [-2.669, 9.634, 15.583], [-6.689, 10.249, 15.589], [-10.71, 10.861, 15.604], [-3.681, 2.825, 15.622], [-0.163, 12.704, 15.604], [-4.169, 13.332, 15.588], [-8.175, 13.955, 15.587], [-9.204, 7.158, 15.607], [-5.681, 17.029, 15.603], [-1.828, 1.424, 13.885], [0.68, 4.498, 13.896], [-3.339, 5.114, 13.9], [-7.356, 5.738, 13.885], [3.2, 7.588, 13.865], [-0.826, 8.195, 13.868], [-4.853, 8.81, 13.872], [-8.874, 9.437, 13.875], [-12.889, 10.061, 13.882], [1.692, 11.296, 13.872], [-2.33, 11.91, 13.857], [-6.351, 12.524, 13.858], [-10.372, 13.14, 13.876], [-3.837, 15.618, 13.868], [-7.853, 16.235, 13.862], [0.0, 0.0, 10.464], [2.512, 3.085, 10.464], [-1.507, 3.702, 10.464], [-5.527, 4.319, 10.464], [5.024, 6.17, 10.464], [1.005, 6.788, 10.464], [-3.015, 7.405, 10.464], [-7.034, 8.022, 10.464], [-11.054, 8.639, 10.464], [3.517, 9.873, 10.464], [-0.502, 10.49, 10.464], [-4.522, 11.107, 10.464], [-8.542, 11.724, 10.464], [-2.01, 14.192, 10.464], [-6.029, 14.809, 10.464], [0.335, 2.262, 8.733], [2.847, 5.348, 8.733], [-1.172, 5.965, 8.733], [-5.192, 6.582, 8.733], [5.359, 8.433, 8.733], [1.34, 9.05, 8.733], [-2.68, 9.667, 8.733], [-6.699, 10.284, 8.733], [-10.719, 10.901, 8.733], [-3.685, 2.88, 8.733], [-0.168, 12.752, 8.733], [-4.187, 13.369, 8.733], [-8.206, 13.986, 8.733], [-9.211, 7.199, 8.733], [-5.694, 17.072, 8.733], [-1.842, 1.44, 7.0], [0.67, 4.525, 7.0], [-3.35, 5.142, 7.0], [-7.369, 5.759, 7.0], [3.182, 7.61, 7.0], [-0.837, 8.227, 7.0], [-4.857, 8.844, 7.0], [-8.876, 9.461, 7.0], [-12.896, 10.078, 7.0], [1.675, 11.313, 7.0], [-2.345, 11.93, 7.0], [-6.364, 12.547, 7.0], [-10.384, 13.164, 7.0], [-3.852, 15.632, 7.0], [-7.872, 16.249, 7.0]]}, "structure_after_dft": {"cell_A": [[7.537, 9.256, 0.0], [-15.073, 9.256, 0.0], [0.0, 0.0, 30.452]], "symbols": ["Ge", "Ge", "Se", "Se", "Ge", "Ge", "Se", "Se", "Ge", "Ge", "Se", "Se", "Ge", "Ge", "Se", "Se", "Ge", "Ge", "Se", "Se", "Ge", "Ge", "Se", "Se", "Ge", "Ge", "Se", "Se", "Ge", "Ge", "Se", "Se", "Ge", "Ge", "Se", "Se", "Ge", "Ge", "Se", "Se", "Ge", "Ge", "Se", "Se", "Ge", "Ge", "Se", "Se", "Te", "Te", "Te", "Te", "Te", "Te", "Te", "Te", "Te", "Te", "Te", "Te", "Te", "Te", "Te", "Hf", "Hf", "Hf", "Hf", "Hf", "Hf", "Hf", "Hf", "Hf", "Hf", "Hf", "Hf", "Hf", "Hf", "Hf", "Te", "Te", "Te", "Te", "Te", "Te", "Te", "Te", "Te", "Te", "Te", "Te", "Te", "Te", "Te", "Te", "Te", "Te", "Te", "Te", "Te", "Te", "Te", "Te", "Te", "Te", "Te", "Te", "Te", "Te", "Hf", "Hf", "Hf", "Hf", "Hf", "Hf", "Hf", "Hf", "Hf", "Hf", "Hf", "Hf", "Hf", "Hf", "Hf", "Te", "Te", "Te", "Te", "Te", "Te", "Te", "Te", "Te", "Te", "Te", "Te", "Te", "Te", "Te"], "positions_A": [[-5.358, 17.476, 20.556], [-3.441, 19.772, 23.162], [-5.332, 18.05, 23.024], [-3.453, 20.359, 20.703], [-1.543, 12.812, 20.69], [0.292, 15.188, 23.257], [-1.595, 13.459, 23.13], [0.334, 15.669, 20.759], [-1.541, 17.429, 20.544], [0.315, 19.755, 23.194], [-1.569, 18.031, 23.006], [0.34, 20.322, 20.733], [-1.546, 22.074, 20.572], [0.307, 24.403, 23.181], [-1.55, 22.651, 23.053], [0.272, 25.01, 20.722], [2.197, 12.876, 20.811], [4.091, 15.144, 23.379], [2.179, 13.441, 23.281], [4.1, 15.64, 20.887], [2.238, 17.385, 20.61], [4.075, 19.747, 23.28], [2.195, 18.02, 23.062], [4.127, 20.317, 20.823], [2.239, 22.037, 20.566], [4.053, 24.442, 23.158], [2.193, 22.693, 23.012], [4.073, 24.982, 20.678], [5.905, 8.216, 20.633], [7.865, 10.527, 23.212], [5.975, 8.802, 23.097], [7.839, 11.139, 20.761], [5.959, 12.893, 20.8], [7.879, 15.096, 23.409], [5.974, 13.39, 23.301], [7.841, 15.657, 20.94], [5.974, 17.382, 20.694], [7.85, 19.757, 23.34], [5.966, 18.029, 23.144], [7.884, 20.359, 20.892], [9.737, 12.867, 20.683], [11.639, 15.1, 23.31], [9.761, 13.366, 23.19], [11.58, 15.712, 20.856], [9.689, 17.422, 20.705], [11.628, 19.776, 23.304], [9.741, 18.046, 23.161], [11.621, 20.4, 20.858], [0.018, -0.072, 17.308], [2.527, 3.018, 17.283], [-1.496, 3.641, 17.32], [-5.532, 4.27, 17.322], [5.053, 6.093, 17.294], [1.024, 6.724, 17.308], [-3.016, 7.362, 17.299], [-7.04, 7.983, 17.28], [-11.044, 8.585, 17.283], [3.522, 9.797, 17.325], [-0.519, 10.426, 17.311], [-4.54, 11.05, 17.276], [-8.542, 11.661, 17.258], [-2.017, 14.145, 17.296], [-6.017, 14.744, 17.283], [0.339, 2.213, 15.579], [2.86, 5.314, 15.567], [-1.167, 5.928, 15.589], [-5.193, 6.543, 15.576], [5.364, 8.391, 15.581], [1.341, 9.017, 15.587], [-2.68, 9.636, 15.56], [-6.698, 10.249, 15.53], [-10.716, 10.857, 15.537], [-3.683, 2.833, 15.606], [-0.166, 12.711, 15.589], [-4.177, 13.333, 15.552], [-8.19, 13.952, 15.543], [-9.211, 7.157, 15.551], [-5.69, 17.026, 15.557], [-1.848, 1.416, 13.862], [0.668, 4.497, 13.862], [-3.343, 5.104, 13.871], [-7.361, 5.723, 13.847], [3.183, 7.593, 13.853], [-0.83, 8.196, 13.856], [-4.85, 8.806, 13.834], [-8.879, 9.429, 13.816], [-12.907, 10.052, 13.832], [1.682, 11.289, 13.865], [-2.331, 11.906, 13.837], [-6.356, 12.526, 13.816], [-10.385, 13.143, 13.83], [-3.85, 15.609, 13.824], [-7.873, 16.236, 13.831], [0.0, 0.0, 10.562], [2.512, 3.085, 10.562], [-1.507, 3.702, 10.562], [-5.527, 4.319, 10.562], [5.024, 6.17, 10.562], [1.005, 6.788, 10.562], [-3.015, 7.405, 10.562], [-7.034, 8.022, 10.562], [-11.054, 8.639, 10.562], [3.517, 9.873, 10.562], [-0.502, 10.49, 10.562], [-4.522, 11.107, 10.562], [-8.542, 11.724, 10.562], [-2.01, 14.192, 10.562], [-6.029, 14.809, 10.562], [0.335, 2.262, 8.836], [2.847, 5.348, 8.836], [-1.172, 5.965, 8.836], [-5.192, 6.582, 8.836], [5.359, 8.433, 8.836], [1.34, 9.05, 8.836], [-2.68, 9.667, 8.836], [-6.699, 10.284, 8.836], [-10.719, 10.901, 8.836], [-3.685, 2.88, 8.836], [-0.168, 12.752, 8.836], [-4.187, 13.369, 8.836], [-8.206, 13.986, 8.836], [-9.211, 7.199, 8.836], [-5.694, 17.072, 8.836], [-1.842, 1.44, 7.105], [0.67, 4.525, 7.105], [-3.35, 5.142, 7.105], [-7.369, 5.759, 7.105], [3.182, 7.61, 7.105], [-0.837, 8.227, 7.105], [-4.857, 8.844, 7.105], [-8.876, 9.461, 7.105], [-12.896, 10.078, 7.105], [1.675, 11.313, 7.105], [-2.345, 11.93, 7.105], [-6.364, 12.547, 7.105], [-10.384, 13.164, 7.105], [-3.852, 15.632, 7.105], [-7.872, 16.249, 7.105]]}}, {"contact_thickness": "2 layers", "contact_strains": [-0.0077, -0.0371], "area_A2": 209.27, "weight": 0.302, "values": {"electron_barrier_eV": 1.519, "hole_barrier_eV": 0.351, "work_function_of_slab_underside_eV": 4.806, "vacuum_level_change_on_adding_sheet_eV": 0.011, "rigid_work_of_separation_J_per_m2": 0.311, "spacing_between_outer_planes_A": 3.445}, "largest_force_eV_per_A": 0.004, "structure_from_learned_potential": {"cell_A": [[0.0, 13.884, 0.0], [-15.073, -4.628, 0.0], [0.0, 0.0, 30.75]], "symbols": ["Ge", "Ge", "Se", "Se", "Ge", "Ge", "Se", "Se", "Ge", "Ge", "Se", "Se", "Ge", "Ge", "Se", "Se", "Ge", "Ge", "Se", "Se", "Ge", "Ge", "Se", "Se", "Ge", "Ge", "Se", "Se", "Ge", "Ge", "Se", "Se", "Ge", "Ge", "Se", "Se", "Ge", "Ge", "Se", "Se", "Ge", "Ge", "Se", "Se", "Ge", "Ge", "Se", "Se", "Te", "Te", "Te", "Te", "Te", "Te", "Te", "Te", "Te", "Te", "Te", "Te", "Te", "Te", "Te", "Te", "Hf", "Hf", "Hf", "Hf", "Hf", "Hf", "Hf", "Hf", "Hf", "Hf", "Hf", "Hf", "Hf", "Hf", "Hf", "Hf", "Te", "Te", "Te", "Te", "Te", "Te", "Te", "Te", "Te", "Te", "Te", "Te", "Te", "Te", "Te", "Te", "Te", "Te", "Te", "Te", "Te", "Te", "Te", "Te", "Te", "Te", "Te", "Te", "Te", "Te", "Te", "Te", "Hf", "Hf", "Hf", "Hf", "Hf", "Hf", "Hf", "Hf", "Hf", "Hf", "Hf", "Hf", "Hf", "Hf", "Hf", "Hf", "Te", "Te", "Te", "Te", "Te", "Te", "Te", "Te", "Te", "Te", "Te", "Te", "Te", "Te", "Te", "Te"], "positions_A": [[-15.38, 7.564, 21.02], [-13.479, 9.895, 23.595], [-15.358, 8.159, 23.478], [-13.498, 10.451, 21.116], [-15.402, 12.171, 21.012], [-13.483, 14.499, 23.598], [-15.361, 12.756, 23.475], [-13.494, 15.066, 21.132], [-15.402, 16.773, 20.974], [-13.497, 19.13, 23.61], [-15.37, 17.398, 23.425], [-13.499, 19.703, 21.15], [-11.618, 7.571, 20.978], [-9.749, 9.906, 23.641], [-11.612, 8.155, 23.447], [-9.702, 10.436, 21.163], [-11.596, 12.163, 20.93], [-9.735, 14.51, 23.632], [-11.604, 12.78, 23.395], [-9.692, 15.093, 21.165], [-11.604, 16.811, 20.97], [-9.735, 19.16, 23.601], [-11.604, 17.416, 23.426], [-9.705, 19.754, 21.14], [-7.827, 7.626, 21.092], [-5.954, 9.924, 23.671], [-7.846, 8.189, 23.561], [-5.948, 10.479, 21.199], [-7.837, 12.202, 21.049], [-5.97, 14.497, 23.75], [-7.856, 12.77, 23.532], [-5.944, 15.029, 21.279], [-7.792, 16.799, 21.015], [-5.955, 19.14, 23.694], [-7.845, 17.431, 23.466], [-5.953, 19.752, 21.242], [-4.047, 7.564, 21.082], [-2.163, 9.891, 23.654], [-4.064, 8.183, 23.53], [-2.214, 10.486, 21.195], [-4.076, 12.247, 21.133], [-2.168, 14.515, 23.682], [-4.063, 12.779, 23.614], [-2.206, 15.044, 21.206], [-4.083, 16.782, 21.057], [-2.179, 19.102, 23.712], [-4.076, 17.391, 23.519], [-2.206, 19.665, 21.256], [-0.927, 10.06, 17.605], [-4.702, 8.901, 17.612], [-1.874, 6.308, 17.587], [-8.47, 7.737, 17.606], [-5.642, 5.132, 17.588], [-2.818, 2.551, 17.607], [0.001, -0.056, 17.607], [-12.235, 6.589, 17.596], [-9.417, 3.972, 17.611], [-6.602, 1.385, 17.598], [-3.763, -1.22, 17.612], [-13.183, 2.833, 17.603], [-10.371, 0.216, 17.592], [-7.535, -2.38, 17.609], [-14.125, -0.931, 17.605], [-11.307, -3.537, 17.61], [-2.505, 8.447, 15.812], [-6.262, 7.276, 15.818], [-3.448, 4.679, 15.804], [-10.032, 6.107, 15.815], [-7.224, 3.518, 15.806], [-4.393, 0.92, 15.824], [-1.557, 12.196, 15.823], [-13.811, 4.965, 15.808], [-10.982, 2.356, 15.811], [-8.169, -0.245, 15.815], [-5.328, 11.033, 15.823], [-14.745, 1.202, 15.809], [-11.932, -1.408, 15.808], [-9.107, 9.877, 15.821], [-0.619, 2.072, 15.812], [-12.876, 8.727, 15.817], [-0.308, 7.978, 14.023], [-4.073, 6.826, 14.019], [-1.248, 4.215, 14.021], [-7.842, 5.666, 14.022], [-5.02, 3.053, 14.023], [-2.198, 0.455, 14.033], [-14.441, 7.113, 14.025], [-11.612, 4.504, 14.024], [-8.79, 1.897, 14.018], [-5.962, -0.704, 14.039], [-3.136, 10.589, 14.027], [-12.554, 0.742, 14.02], [-9.731, -1.867, 14.025], [-6.906, 9.422, 14.036], [-13.502, -3.018, 14.018], [-10.673, 8.26, 14.036], [-0.942, 10.124, 10.577], [-4.71, 8.966, 10.577], [-1.884, 6.363, 10.577], [-8.479, 7.81, 10.577], [-5.652, 5.206, 10.577], [-2.826, 2.603, 10.577], [0.0, 0.0, 10.577], [-12.247, 6.653, 10.577], [-9.421, 4.049, 10.577], [-6.594, 1.446, 10.577], [-3.768, -1.157, 10.577], [-13.189, 2.892, 10.577], [-10.363, 0.289, 10.577], [-7.537, -2.314, 10.577], [-14.131, -0.868, 10.577], [-11.305, -3.471, 10.577], [-2.512, 8.484, 8.789], [-6.28, 7.328, 8.789], [-3.454, 4.724, 8.789], [-10.049, 6.17, 8.789], [-7.223, 3.567, 8.789], [-4.396, 0.964, 8.789], [-1.57, 12.245, 8.789], [-13.817, 5.014, 8.789], [-10.991, 2.41, 8.789], [-8.165, -0.193, 8.789], [-5.338, 11.088, 8.789], [-14.759, 1.253, 8.789], [-11.933, -1.35, 8.789], [-9.107, 9.931, 8.789], [-0.628, 2.121, 8.789], [-12.875, 8.774, 8.789], [-0.314, 8.002, 7.0], [-4.082, 6.845, 7.0], [-1.256, 4.242, 7.0], [-7.851, 5.688, 7.0], [-5.024, 3.085, 7.0], [-2.198, 0.482, 7.0], [-14.445, 7.135, 7.0], [-11.619, 4.532, 7.0], [-8.793, 1.928, 7.0], [-5.966, -0.675, 7.0], [-3.14, 10.606, 7.0], [-12.561, 0.771, 7.0], [-9.735, -1.832, 7.0], [-6.909, 9.449, 7.0], [-13.503, -2.989, 7.0], [-10.677, 8.292, 7.0]]}, "structure_after_dft": {"cell_A": [[0.0, 13.884, 0.0], [-15.073, -4.628, 0.0], [0.0, 0.0, 30.75]], "symbols": ["Ge", "Ge", "Se", "Se", "Ge", "Ge", "Se", "Se", "Ge", "Ge", "Se", "Se", "Ge", "Ge", "Se", "Se", "Ge", "Ge", "Se", "Se", "Ge", "Ge", "Se", "Se", "Ge", "Ge", "Se", "Se", "Ge", "Ge", "Se", "Se", "Ge", "Ge", "Se", "Se", "Ge", "Ge", "Se", "Se", "Ge", "Ge", "Se", "Se", "Ge", "Ge", "Se", "Se", "Te", "Te", "Te", "Te", "Te", "Te", "Te", "Te", "Te", "Te", "Te", "Te", "Te", "Te", "Te", "Te", "Hf", "Hf", "Hf", "Hf", "Hf", "Hf", "Hf", "Hf", "Hf", "Hf", "Hf", "Hf", "Hf", "Hf", "Hf", "Hf", "Te", "Te", "Te", "Te", "Te", "Te", "Te", "Te", "Te", "Te", "Te", "Te", "Te", "Te", "Te", "Te", "Te", "Te", "Te", "Te", "Te", "Te", "Te", "Te", "Te", "Te", "Te", "Te", "Te", "Te", "Te", "Te", "Hf", "Hf", "Hf", "Hf", "Hf", "Hf", "Hf", "Hf", "Hf", "Hf", "Hf", "Hf", "Hf", "Hf", "Hf", "Hf", "Te", "Te", "Te", "Te", "Te", "Te", "Te", "Te", "Te", "Te", "Te", "Te", "Te", "Te", "Te", "Te"], "positions_A": [[-15.396, 7.547, 20.89], [-13.489, 9.892, 23.459], [-15.362, 8.158, 23.35], [-13.503, 10.468, 20.986], [-15.418, 12.183, 20.903], [-13.484, 14.511, 23.462], [-15.353, 12.762, 23.373], [-13.482, 15.075, 20.993], [-15.405, 16.773, 20.845], [-13.495, 19.138, 23.477], [-15.365, 17.401, 23.298], [-13.496, 19.704, 21.018], [-11.606, 7.572, 20.863], [-9.752, 9.898, 23.527], [-11.619, 8.155, 23.334], [-9.696, 10.445, 21.052], [-11.589, 12.175, 20.841], [-9.738, 14.504, 23.544], [-11.609, 12.784, 23.308], [-9.686, 15.105, 21.08], [-11.584, 16.826, 20.873], [-9.734, 19.167, 23.485], [-11.604, 17.421, 23.332], [-9.694, 19.75, 21.021], [-7.805, 7.618, 21.02], [-5.955, 9.909, 23.566], [-7.853, 8.178, 23.49], [-5.958, 10.47, 21.095], [-7.835, 12.211, 20.977], [-5.968, 14.484, 23.667], [-7.86, 12.765, 23.465], [-5.945, 15.036, 21.2], [-7.784, 16.807, 20.944], [-5.947, 19.124, 23.623], [-7.851, 17.433, 23.399], [-5.953, 19.737, 21.176], [-4.054, 7.549, 20.986], [-2.16, 9.881, 23.534], [-4.065, 8.178, 23.436], [-2.233, 10.474, 21.081], [-4.095, 12.236, 21.058], [-2.169, 14.509, 23.548], [-4.061, 12.772, 23.542], [-2.215, 15.049, 21.073], [-4.099, 16.788, 20.964], [-2.169, 19.102, 23.606], [-4.066, 17.388, 23.433], [-2.204, 19.666, 21.153], [-0.922, 10.057, 17.564], [-4.707, 8.905, 17.579], [-1.874, 6.304, 17.548], [-8.491, 7.739, 17.562], [-5.646, 5.129, 17.563], [-2.818, 2.553, 17.558], [0.005, -0.056, 17.564], [-12.244, 6.58, 17.537], [-9.429, 3.976, 17.563], [-6.608, 1.379, 17.561], [-3.762, -1.216, 17.575], [-13.192, 2.835, 17.546], [-10.376, 0.212, 17.553], [-7.546, -2.385, 17.559], [-14.122, -0.927, 17.556], [-11.317, -3.543, 17.556], [-2.513, 8.453, 15.782], [-6.278, 7.284, 15.794], [-3.454, 4.69, 15.767], [-10.048, 6.115, 15.764], [-7.224, 3.525, 15.774], [-4.395, 0.926, 15.789], [-1.566, 12.204, 15.786], [-13.819, 4.968, 15.751], [-10.989, 2.359, 15.768], [-8.172, -0.237, 15.774], [-5.337, 11.045, 15.789], [-14.755, 1.211, 15.761], [-11.935, -1.4, 15.757], [-9.113, 9.88, 15.773], [-0.622, 2.08, 15.772], [-12.881, 8.73, 15.766], [-0.321, 7.976, 13.986], [-4.083, 6.829, 14.0], [-1.255, 4.214, 13.989], [-7.841, 5.664, 13.996], [-5.022, 3.053, 13.999], [-2.2, 0.455, 14.003], [-14.451, 7.111, 13.987], [-11.614, 4.498, 13.982], [-8.788, 1.898, 13.99], [-5.961, -0.705, 14.009], [-3.14, 10.586, 14.003], [-12.559, 0.743, 13.982], [-9.729, -1.868, 13.99], [-6.903, 9.418, 14.007], [-13.505, -3.018, 13.981], [-10.676, 8.259, 13.991], [-0.942, 10.124, 10.716], [-4.71, 8.966, 10.716], [-1.884, 6.363, 10.716], [-8.479, 7.81, 10.716], [-5.652, 5.206, 10.716], [-2.826, 2.603, 10.716], [0.0, 0.0, 10.716], [-12.247, 6.653, 10.716], [-9.421, 4.049, 10.716], [-6.594, 1.446, 10.716], [-3.768, -1.157, 10.716], [-13.189, 2.892, 10.716], [-10.363, 0.289, 10.716], [-7.537, -2.314, 10.716], [-14.131, -0.868, 10.716], [-11.305, -3.471, 10.716], [-2.512, 8.484, 8.936], [-6.28, 7.328, 8.936], [-3.454, 4.724, 8.936], [-10.049, 6.17, 8.936], [-7.223, 3.567, 8.936], [-4.396, 0.964, 8.936], [-1.57, 12.245, 8.936], [-13.817, 5.014, 8.936], [-10.991, 2.41, 8.936], [-8.165, -0.193, 8.936], [-5.338, 11.088, 8.936], [-14.759, 1.253, 8.936], [-11.933, -1.35, 8.936], [-9.107, 9.931, 8.936], [-0.628, 2.121, 8.936], [-12.875, 8.774, 8.936], [-0.314, 8.002, 7.148], [-4.082, 6.845, 7.148], [-1.256, 4.242, 7.148], [-7.851, 5.688, 7.148], [-5.024, 3.085, 7.148], [-2.198, 0.482, 7.148], [-14.445, 7.135, 7.148], [-11.619, 4.532, 7.148], [-8.793, 1.928, 7.148], [-5.966, -0.675, 7.148], [-3.14, 10.606, 7.148], [-12.561, 0.771, 7.148], [-9.735, -1.832, 7.148], [-6.909, 9.449, 7.148], [-13.503, -2.989, 7.148], [-10.677, 8.292, 7.148]]}}], "run_times": ["starting structure from the learned potential PET-MAD, 2 runs (138 to 144 atoms): 47 s each on 16 vCPUs (AMD EPYC).", "r²SCAN+rVV10 relaxation in our DFT code, 2 runs (138 to 144 atoms): 2,864 to 2,965 s each on 60 vCPUs (AMD EPYC, Intel Xeon).", "r²SCAN+rVV10 single point in our DFT code, 2 runs (138 to 144 atoms): 384 to 426 s each on 60 vCPUs (Intel Xeon).", "r²SCAN+rVV10 single points on the whole and its two parts in our DFT code, 2 runs (138 to 144 atoms): 498 to 890 s each on 60 vCPUs (AMD EPYC, Intel Xeon)."]}